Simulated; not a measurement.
{"formula": "FrNpBr6", "space_group": "R-3m", "property": "magnetic ground state among collinear orders", "method": {"name": "r²SCAN+rVV10", "program": "dft", "known_error": "On compounds of Ce, Yb and the actinides in our tests, it told rightly whether a magnet has a net moment or is an antiferromagnet in 29 of 41, and gave moments to 30 of 43 that have no magnetic order."}, "notes": ["The moments are spins alone, and a site's is that within a sphere whose radius is about 0.4 of its atom's shortest bond.", "A partly filled 5f shell has several states in r²SCAN, and a calculation can end in one that is up to 0.1 eV per atom above the lowest, with another gap and another ranking of the magnetic orders.", "The moments on neptunium are the spins alone, without the orbital moment, which opposes the spin and is usually as large or larger. The real moments on neptunium, and their order, may be quite different, or they may vanish.", "r²SCAN puts the filled 5f levels of neptunium too high and the empty ones too low, so the real gap may be much wider than r²SCAN's, as it was by 1.5 to 2 eV in our tests of three dioxides."], "caution": "Some of these results are doubtful; see the notes after them.", "structure": {"cell": {"a": 10.433, "c": 9.542}, "sites": [["Fr", "3a", 0, 0, 0], ["Np", "3b", 0, 0, 0.5], ["Br", "18h", 0.1207, 0.8793, 0.6628]], "relaxed_in": "r²SCAN+rVV10", "starting_structure": "a guess, made by putting other elements into another crystal's structure, with its cell estimated from like compounds, by learned potentials and a fit to DFT's volumes"}, "values": {"magnetic_order": "antiferromagnetic", "kind_of_order_is_decided_in_this_method": true, "net_moment_μB_per_formula_unit": 0.0, "site_moments_μB": {"Np": [2.36, -2.36], "Br": [0.07, -0.07]}, "list_of_orders": [{"order": "the ground state's order (spins opposed in half of the Np–Np pairs at 6.80 Å and all at 6.84 Å)", "energy_meV_per_magnetic_atom": -3.0}, {"order": "spins opposed in half of the Np–Np pairs at 6.80 Å and none at 6.84 Å", "energy_meV_per_magnetic_atom": -2.9}, {"order": "spins opposed in all of the Np–Np pairs at 6.80 Å and none at 6.84 Å", "energy_meV_per_magnetic_atom": -2.2}, {"order": "spins opposed in none of the Np–Np pairs at 6.80 Å and all at 6.84 Å", "energy_meV_per_magnetic_atom": -1.5}, {"order": "parallel spins", "energy_meV_per_magnetic_atom": 0}]}, "ground_state": {"method": "r²SCAN+rVV10", "program": "dft", "energy_above_hull_meV_per_atom": null}, "notes_on_the_results": {"notes": ["By their coarse meshes of k-points, the list's energies can be several meV off.", "Spins are opposed in 2/3 of the Np–Np pairs at 6.81 Å and in 2/3 at 8.76 Å. The spins form alternating (110) layers, 5.2 Å apart. With its spins parallel, the net moment is 2.00 μB per formula unit, which counts the spin outside the spheres too.", "This is the lowest state found from seven collinear starts. The list's distances and energies, per Np, are from rougher runs with fewer k-points, on the structure relaxed from parallel spins. With the full k-points, and relaxed only where that promised a gain, this state lies 3.0 meV per Np below parallel spins. Relaxing this order promised next to no gain, so its structure is the one to which the parallel start relaxed. The list leaves out further states.", "An order of the f orbitals strains the crystal by up to 0.5%, which is averaged out in the structure that is given.", "The f electrons can settle in several states here, and a plain start needn't reach the lowest. So after a first relaxation and search of the magnetic orders, the DFT code searched for it, on coarse settings and with no symmetry imposed. The r²SCAN+rVV10 structure and order were then found again, starting from that search's orbitals, which have less symmetry than the structure that is given, as the final ones may. A lower state may still exist, as in a larger cell. The starts and orders that this record tells of are the second search's. Each search of the orbitals was also tried with a negligible U, of 10⁻⁶ eV, which can change where it ends. The crystal isn't compared with competing phases, since their orbitals weren't searched in that way. The ground state wasn't run with spin–orbit coupling."]}}